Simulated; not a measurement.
{"material": "amorphous SiO₂/largely crystalline HfO₂ with an oxide layer of 50% Dy and 50% Mg", "family": "dipole layers between amorphous silica and largely crystalline hafnia", "design": {"dopant": "Mg", "codopant": "Dy", "share": 50}, "added_cations_1e14_per_cm2": {"Dy": 3.63, "Mg": 3.63}, "method": "Learned potentials made this structure. NEP89 quenched the two films, and PET-MAD relaxed them, and then, with every mass set to 25 u, melted the middle of the stack at 5000 K, held it at 3200 K for 4.5 ps, cooled it to 1400 K in 9 ps and then to 100 K, and relaxed it. r²SCAN in our DFT code at 500 eV (PAW, Γ point, dipole correction) then relaxed it for up to 12 steps, towards 0.12 eV/Å. Atoms tagged 0 stayed where the potentials put them, and those tagged 2 moved as one body. The undoped stacks' and crystalline oxides' values were calculated beforehand in our DFT code, with the same PAW files. A threshold shift is the vacuum step of a blank, which is the same stack with a layer of HfO₂, less this stack's. The learned potential is poor for open 4f shells, so it melted Y in place of Dy, and only the DFT relaxation tells the two apart. There Dy is trivalent, with its 4f electrons held in the core, so their levels are left out of the gap.", "check_against_measurements": "This method missed its check: for six elements, differences between mean shifts were 0.32 V off, where 0.25 was allowed and predicting no change gives 0.44. That supports a large change's direction, and not its size. The other quantities are unchecked. Measured with Dy alone, in other stacks: about −0.25 V from a 1 nm cap, of which an unknown share reached the interface (Van Elshocht et al., Journal of Vacuum Science and Technology B 27, 209, 2009).", "limits": "There is no silicon channel, gate metal or fixed charge, and the layer was put at the interface by hand. The potentials have no explicit long-range electrostatics. PET-MAD's energies favour large dipoles more than r²SCAN's do, so it probably exaggerates differences between layers. The slab's free faces can set its gap. The melt's height is fixed by an assumed volume for each oxide, which the added thickness mostly repeats.", "note": "This is one small glass. Its step scatters from glass to glass by 0.6 to 1.2 V, depending on the layer, so only the mean of many is a prediction. A state's shares are as our DFT code divides it among the atoms, and another division would give other shares.", "caution": "Some of these results are doubtful; see the notes after them.", "zero_of_the_shifts": "The blank only adds HfO₂ to HfO₂, which should shift nothing, yet its vacuum step lies 0.26 ± 0.05 V from that of the stack with no layer, for an unknown cause. So the zero of these shifts is unsure by about that much, and those from the blank were mostly more negative than the measured ones.", "threshold_shift_of_all_cells_V": {"mean": -0.388, "standard_error": 0.078, "cells": 128, "mean_from_the_stack_with_no_layer": -0.124}, "r2SCAN": {"vacuum_step_hafnia_less_silica_eV": -0.502, "slab_gap_eV": 4.015, "highest_filled_state_shares": {"Si": 0.0, "O": 0.95, "Hf": 0.04, "Mg": 0.01, "Dy": 0.01}, "lowest_empty_state_shares": {"Si": 0.0, "O": 0.43, "Hf": 0.57, "Mg": 0.0, "Dy": 0.0}, "threshold_shift_V": -1.125, "largest_force_left_eV_per_angstrom": 0.081, "dopants": {"Dy": {"effective_coordination_number": 5.12, "oxygen_bond_angstrom": 2.261, "share_of_its_oxygens_on_Si": 0.53, "share_of_its_oxygens_on_Hf": 0.58}, "Mg": {"effective_coordination_number": 3.91, "oxygen_bond_angstrom": 2.009, "share_of_its_oxygens_on_Si": 0.47, "share_of_its_oxygens_on_Hf": 0.47}}, "Si_O_Si_bridges": 41, "oxygens_on_one_Si": 15, "O_O_bonds": 0}, "structure_from_the_learned_potentials": {"cell_angstrom": [10.5, 10.5, 29.0], "elements": "Si Si O O Si O O Si O Si Si Si O O O O Si Si O O O O Si O O O O O Si O Si O O O O O Si O Si O Si O O O O O O O O O Si O Si Si Si Si O Si O O O O O Si Si O O O O O O Si O O O O O O Hf O O O O O Hf O O Hf O Hf O O Hf O O O Hf Hf O Hf Hf O O Hf O O O O Hf Hf O Hf Hf Hf O O O O Hf O O O O O O O Hf O Hf Hf O O Hf O O O O Hf Hf Hf O Hf O O O Mg O Mg O O O O Mg O Mg O Dy O O Dy Dy Dy", "tags": "100111101110010111010010101001011010100111000111111010001110000100111010112212212112222221111121121222211212222121211112221111112122212121211122111111111111111111", "positions_angstrom": [[5.856, 1.07, 14.762], [10.06, 7.42, 6.411], [2.42, 7.739, 7.55], [3.296, 8.09, 9.94], [7.659, 0.652, 12.483], [0.564, 3.282, 9.614], [8.722, 5.759, 9.863], [6.4, 3.985, 6.958], [5.438, 9.468, 10.238], [3.298, 1.297, 11.572], [3.073, 9.111, 13.074], [7.18, 6.887, 6.105], [9.618, 8.591, 7.463], [2.896, 8.946, 14.65], [2.889, 2.609, 8.474], [0.539, 9.436, 9.779], [9.96, 2.493, 10.608], [7.765, 4.45, 9.752], [6.654, 5.325, 6.015], [0.063, 3.041, 11.998], [2.307, 5.9, 5.754], [6.117, 7.909, 5.374], [5.053, 5.233, 11.077], [0.992, 3.598, 6.948], [3.994, 4.397, 10.106], [8.722, 7.001, 5.546], [9.652, 8.046, 11.012], [6.251, 1.048, 8.522], [8.091, 9.01, 7.828], [4.295, 0.814, 15.094], [3.432, 8.661, 8.4], [2.04, 0.885, 10.643], [6.061, 2.675, 14.577], [0.709, 1.144, 8.395], [6.459, 4.488, 10.735], [4.889, 4.062, 7.527], [9.455, 6.4, 11.18], [2.571, 5.163, 8.228], [4.986, 8.916, 6.0], [4.128, 5.27, 12.367], [1.531, 0.137, 9.316], [8.748, 9.904, 12.202], [0.806, 8.001, 5.507], [0.138, 6.085, 7.172], [6.625, 2.439, 6.377], [1.604, 8.748, 12.465], [4.248, 8.21, 12.389], [1.04, 4.328, 13.997], [9.763, 0.878, 10.543], [8.544, 3.122, 10.208], [4.712, 8.156, 10.858], [2.778, 10.134, 8.393], [9.418, 9.696, 10.52], [1.266, 2.675, 8.283], [3.678, 4.028, 8.594], [6.469, 0.862, 6.897], [5.438, 6.765, 10.551], [6.591, 6.317, 16.953], [6.701, 0.77, 16.101], [7.447, 4.266, 8.157], [7.717, 10.283, 6.841], [4.834, 8.659, 7.606], [3.55, 8.438, 5.313], [5.824, 0.572, 10.036], [1.484, 5.181, 7.002], [7.299, 7.582, 7.591], [4.552, 1.427, 10.552], [8.228, 9.504, 9.381], [7.011, 0.92, 11.042], [5.354, 0.035, 5.972], [6.222, 4.857, 16.414], [2.321, 7.546, 5.935], [3.503, 0.099, 12.624], [5.558, 6.904, 18.066], [3.753, 4.362, 23.636], [6.199, 7.857, 23.684], [6.809, 2.573, 17.919], [6.518, 6.105, 21.872], [7.635, 0.857, 22.152], [2.748, 7.86, 19.981], [3.798, 6.102, 21.675], [5.085, 1.274, 19.504], [2.161, 0.878, 20.058], [9.052, 9.604, 21.675], [7.636, 4.356, 22.158], [9.006, 7.857, 23.632], [3.752, 0.858, 23.627], [2.387, 7.854, 22.153], [6.194, 0.852, 23.676], [7.314, 3.249, 16.005], [2.542, 3.794, 16.391], [0.168, 5.708, 19.261], [0.029, 1.09, 16.687], [6.47, 0.205, 13.512], [9.0, 0.859, 23.628], [9.926, 9.881, 15.822], [1.338, 7.4, 18.48], [10.3, 6.104, 23.261], [10.195, 0.531, 18.736], [2.387, 4.356, 22.158], [5.052, 9.602, 23.255], [6.517, 2.607, 21.869], [1.272, 9.605, 21.874], [8.879, 9.667, 19.548], [2.068, 0.99, 16.582], [6.197, 4.352, 23.687], [9.982, 8.171, 18.664], [9.046, 2.61, 21.675], [5.049, 6.103, 23.263], [2.384, 0.857, 22.156], [3.797, 2.613, 21.677], [8.794, 6.077, 19.564], [7.638, 7.854, 22.157], [1.488, 4.497, 17.829], [1.268, 6.104, 21.866], [0.588, 6.04, 11.179], [1.956, 8.842, 17.352], [7.877, 7.834, 20.124], [0.732, 2.168, 19.772], [9.004, 4.362, 23.633], [3.8, 9.602, 21.671], [1.267, 2.605, 21.866], [7.735, 9.502, 17.915], [4.63, 9.9, 17.845], [1.905, 3.78, 19.761], [7.68, 4.388, 20.059], [9.879, 2.976, 13.966], [0.282, 2.851, 17.927], [10.299, 9.604, 23.262], [3.24, 9.932, 16.39], [0.949, 7.852, 23.683], [0.943, 0.857, 23.685], [5.049, 2.605, 23.262], [4.809, 4.475, 19.626], [0.947, 4.353, 23.683], [2.862, 5.971, 18.251], [3.756, 7.856, 23.626], [6.376, 0.466, 18.077], [10.298, 2.605, 23.26], [4.282, 6.343, 19.478], [7.605, 0.736, 19.961], [6.025, 3.006, 19.718], [6.523, 9.603, 21.864], [9.046, 6.107, 21.675], [8.621, 5.983, 12.442], [0.172, 5.747, 15.03], [9.706, 7.428, 14.591], [3.746, 10.25, 19.668], [8.446, 1.883, 13.098], [7.043, 7.24, 15.674], [8.749, 4.534, 14.911], [0.664, 6.187, 16.825], [8.024, 6.273, 14.195], [0.659, 1.515, 14.517], [1.234, 7.853, 10.765], [8.069, 6.2, 17.7], [2.681, 2.45, 14.834], [9.099, 2.241, 15.877], [2.992, 2.58, 12.47], [10.364, 9.299, 13.8], [1.972, 4.474, 11.989], [8.963, 8.08, 16.632]]}, "structure_after_r2SCAN": {"cell_angstrom": [10.5, 10.5, 29.0], "elements": "Si Si O O Si O O Si O Si Si Si O O O O Si Si O O O O Si O O O O O Si O Si O O O O O Si O Si O Si O O O O O O O O O Si O Si Si Si Si O Si O O O O O Si Si O O O O O O Si O O O O O O Hf O O O O O Hf O O Hf O Hf O O Hf O O O Hf Hf O Hf Hf O O Hf O O O O Hf Hf O Hf Hf Hf O O O O Hf O O O O O O O Hf O Hf Hf O O Hf O O O O Hf Hf Hf O Hf O O O Mg O Mg O O O O Mg O Mg O Dy O O Dy Dy Dy", "tags": "100111101110010111010010101001011010100111000111111010001110000100111010112212212112222221111121121222211212222121211112221111112122212121211122111111111111111111", "positions_angstrom": [[6.249, 0.987, 14.87], [10.06, 7.42, 6.411], [2.42, 7.739, 7.55], [3.371, 8.109, 9.946], [7.854, 0.605, 12.488], [0.586, 3.284, 9.614], [8.783, 5.72, 9.893], [6.4, 3.985, 6.958], [5.588, 9.431, 10.179], [3.396, 1.25, 11.588], [3.302, 9.067, 13.138], [7.18, 6.887, 6.105], [9.618, 8.591, 7.463], [3.361, 8.839, 14.706], [2.889, 2.609, 8.474], [0.618, 9.435, 9.825], [10.01, 2.487, 10.632], [7.812, 4.429, 9.754], [6.654, 5.325, 6.015], [0.173, 3.032, 11.998], [2.307, 5.9, 5.754], [6.117, 7.909, 5.374], [5.113, 5.228, 11.052], [0.992, 3.598, 6.948], [4.033, 4.388, 10.096], [8.722, 7.001, 5.546], [9.734, 8.004, 10.944], [6.251, 1.048, 8.522], [8.091, 9.01, 7.828], [4.687, 0.76, 15.177], [3.432, 8.661, 8.4], [2.118, 0.872, 10.664], [6.512, 2.585, 14.75], [0.709, 1.144, 8.395], [6.504, 4.458, 10.728], [4.889, 4.062, 7.527], [9.525, 6.383, 11.203], [2.571, 5.163, 8.228], [4.986, 8.916, 6.0], [4.2, 5.301, 12.343], [1.56, 0.161, 9.334], [8.909, 9.841, 12.183], [0.806, 8.001, 5.507], [0.138, 6.085, 7.172], [6.625, 2.439, 6.377], [1.805, 8.681, 12.596], [4.45, 8.236, 12.34], [1.343, 4.165, 14.0], [9.832, 0.874, 10.541], [8.588, 3.102, 10.221], [4.832, 8.143, 10.798], [2.778, 10.134, 8.393], [9.495, 9.664, 10.515], [1.266, 2.675, 8.283], [3.678, 4.028, 8.594], [6.469, 0.862, 6.897], [5.494, 6.731, 10.456], [7.224, 6.19, 17.188], [7.139, 0.539, 16.138], [7.447, 4.266, 8.157], [7.717, 10.283, 6.841], [4.834, 8.659, 7.606], [3.55, 8.438, 5.313], [5.943, 0.541, 10.056], [1.484, 5.181, 7.002], [7.299, 7.582, 7.591], [4.642, 1.344, 10.566], [8.283, 9.517, 9.374], [7.118, 0.901, 11.081], [5.354, 0.035, 5.972], [6.764, 4.747, 16.66], [2.321, 7.546, 5.935], [3.575, 0.111, 12.719], [6.214, 6.786, 18.316], [4.538, 4.152, 23.779], [6.983, 7.647, 23.826], [7.448, 2.314, 18.026], [7.303, 5.895, 22.014], [8.42, 0.647, 22.294], [3.462, 7.633, 20.1], [4.582, 5.892, 21.818], [5.827, 0.989, 19.661], [2.866, 0.646, 20.19], [9.836, 9.394, 21.818], [8.42, 4.146, 22.3], [9.79, 7.647, 23.775], [4.537, 0.648, 23.77], [3.171, 7.644, 22.296], [6.978, 0.642, 23.819], [7.795, 3.147, 16.148], [2.872, 3.637, 16.305], [0.875, 5.478, 19.388], [0.491, 0.949, 16.826], [6.712, 0.14, 13.546], [9.784, 0.649, 23.771], [10.381, 9.734, 15.961], [2.026, 7.201, 18.626], [11.084, 5.895, 23.403], [10.878, 0.303, 18.832], [3.171, 4.146, 22.3], [5.836, 9.393, 23.398], [7.302, 2.397, 22.012], [2.056, 9.396, 22.016], [9.539, 9.485, 19.686], [2.477, 0.808, 16.566], [6.982, 4.142, 23.83], [10.672, 7.947, 18.865], [9.83, 2.4, 21.818], [5.834, 5.893, 23.406], [3.168, 0.647, 22.299], [4.581, 2.403, 21.82], [9.506, 5.878, 19.723], [8.423, 7.644, 22.3], [2.044, 4.299, 17.912], [2.052, 5.894, 22.009], [0.66, 6.018, 11.235], [2.549, 8.626, 17.438], [8.589, 7.639, 20.273], [1.431, 1.948, 19.908], [9.788, 4.152, 23.776], [4.584, 9.392, 21.814], [2.051, 2.395, 22.009], [8.394, 9.316, 18.05], [5.172, 9.782, 17.862], [2.619, 3.502, 19.778], [8.426, 4.163, 20.204], [10.206, 2.825, 14.022], [0.826, 2.664, 18.091], [11.083, 9.394, 23.405], [3.727, 9.799, 16.446], [1.733, 7.643, 23.826], [1.727, 0.647, 23.828], [5.833, 2.395, 23.405], [5.576, 4.224, 19.759], [1.731, 4.143, 23.826], [3.498, 5.716, 18.341], [4.54, 7.646, 23.768], [6.978, 0.227, 18.116], [11.082, 2.396, 23.403], [4.919, 6.05, 19.604], [8.356, 0.586, 20.134], [6.784, 2.731, 19.88], [7.307, 9.394, 22.006], [9.83, 5.897, 21.818], [8.679, 6.049, 12.481], [0.719, 5.619, 15.13], [10.211, 7.298, 14.661], [4.44, 10.007, 19.782], [8.718, 1.756, 13.159], [7.663, 7.126, 15.925], [9.149, 4.401, 14.98], [1.19, 6.058, 16.941], [8.478, 6.189, 14.337], [0.973, 1.305, 14.46], [1.321, 7.847, 10.86], [8.711, 5.999, 17.89], [2.995, 2.249, 14.773], [9.575, 2.129, 15.99], [3.158, 2.572, 12.436], [10.568, 9.307, 13.881], [2.098, 4.443, 11.98], [9.693, 7.83, 16.805]]}, "notes_on_the_results": {"known_limit": "Where our DFT code holds a lanthanide's 4f shell in the core, it uses pslibrary's PAW files with an added f projector. That projector was set by agreement with VASP, so a repeat in VASP isn't wholly independent. "}, "run_times": ["melt and quench of 2 cells with the learned potential PET-MAD, 64 runs (162 atoms): 2,444 to 7,464 s each on 4 vCPUs (AMD EPYC, Intel Xeon).", "r²SCAN relaxation in our DFT code, 128 runs (162 atoms): 111 to 1,557 s each on 16 vCPUs (AMD EPYC, Intel Xeon).", "HSE06 single point in our DFT code, 4 runs (162 atoms): 434 to 1,188 s each on 16 vCPUs (AMD EPYC, Intel Xeon)."]}